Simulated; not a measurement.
{"formula": "CaZnSnO4", "space_group": "Imma", "property": "effective masses", "method": {"name": "r²SCAN without spin–orbit coupling or phonons, as the bare bands' conductivity masses, averaged over each edge's carriers at 300 K", "program": "The DFT code and BoltzTraP2 26.3.1", "known_error": "In our tests against HSE06 with spin–orbit coupling, r²SCAN's mean masses were 8% off for the electrons of 12 semiconductors and 13% off for the holes of nine, which were mostly too light."}, "notes": ["A carrier's mass is the harmonic mean over directions.", "The distance to the next band is the least at one k-point, among the states within 0.1 eV of the edge.", "Coordinates of k are in the reciprocal axes of the conventional cell.", "The remaining notes are on the crystal's structure and ground state.", "The gap of an oxide of Zn, Cd, In or tetravalent Sn in r²SCAN is often half the real one."], "values": {"electron_mass_mₑ": 0.34, "electron_masses_by_direction_mₑ": {"along b": 0.31, "along c": 0.35, "along a": 0.38}, "electron_density_of_states_mass_mₑ": 0.34, "effective_density_of_conduction_states_at_300_K_per_cm3": 5e+18, "conduction_bottom_at": "Γ", "distance_to_the_next_conduction_band_eV": 2.78, "hole_mass_mₑ": 2.2, "hole_masses_by_direction_mₑ": {"along a": 0.79, "along b": 14, "along c": 39}, "hole_density_of_states_mass_mₑ": 6.4, "effective_density_of_valence_states_at_300_K_per_cm3": 4.1e+20, "valence_top_at": "zone-boundary point k = (0, 0.5, 0.5)", "distance_to_the_next_valence_band_eV": 0.2}, "structure": {"cell": {"a": 6.351, "b": 6.358, "c": 9.149}, "sites": [["Ca", "4e", 0, 0.25, 0.6369], ["Zn", "4c", 0.25, 0.25, 0.25], ["Sn", "4a", 0, 0, 0], ["O", "8h", 0, 0.0308, 0.2229], ["O", "8i", 0.2169, 0.25, 0.0046]], "relaxed_in": "r²SCAN", "starting_structure": "a calculated one from the Alexandria database"}, "ground_state": {"method": "r²SCAN", "program": "dft", "energy_above_hull_meV_per_atom": 94, "magnetic_order": "none"}, "run_times": {"this_property": ["r²SCAN single point with band energies, 2 runs (14 atoms, 48 k-points): 12 s (bands at 58 k-points) and 17 s (bands at 57 k-points) on 4 vCPUs (AMD EPYC).", "r²SCAN single point with band energies, 4 runs (14 atoms, 48 k-points): from 8 s (bands at 253 k-points) to 16 s (bands at 235 k-points) on 16 vCPUs (AMD EPYC), summing to 50 s.", "BoltzTraP2, band interpolation and Boltzmann transport (14 atoms, 4 bands, 563 irreducible k-points): 26 s on 4 vCPUs (AMD EPYC).", "Together these used 17 vCPU-minutes."]}}